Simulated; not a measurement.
{"formula": "FeCo2B", "space_group": "Pnma", "property": "surface energy and work function", "of": {"face": "(1 0 0)", "termination": "Fe, with B at 0.69 Å beneath it as cut"}, "method": {"name": "r²SCAN on a slab", "program": "dft", "known_error": "In our r²SCAN tests on four faces of Fe and Ni, work functions were 0.25 to 1.0 eV too low, and Fe's mean surface energy matched measurement; other magnets' are untested."}, "notes": ["The slab was started in the crystal's magnetic order, and no other was tried at the face.", "The surface stress is rough: in our test on one face of a metal, it went from 0.8 to 1.9 N/m with the mesh and the thickness.", "The moments are sizes, for each element's outermost atoms, however deep those lie. Each is within a sphere whose radius is about 0.4 of its atom's shortest bond, so a change in that bond at the face changes the value by that alone.", "The cut isn't flat, but goes round some atoms.", "The cut breaks 41.4 Fe–Co (2.53 to 2.82 Å), 20.7 Co–Co (2.43 to 2.76 Å), 13.8 Co–B (2.02 Å), 6.9 Fe–B (2.14 Å) and 6.9 Fe–Fe (2.86 Å) bonds per nm², for the two new faces together.", "The slab is bare and stoichiometric. A learned potential (PET-OMat) chose its cut and starting positions, from which r²SCAN relaxed it. A reconstruction may have been missed, and no other thickness was tried.", "The remaining notes are on the crystal's structure and ground state.", "r²SCAN puts the magnetic metals Cr, Fe and Co too low in energy beside many of their compounds, so one that has been made can seem unstable, most of all where that element is among its competing phases.", "r²SCAN can give a metal moments that are too large, or that the real one lacks, and can choose the wrong order."], "values": {"surface_energy_J_per_m2": 2.78, "work_function_eV": 4.22, "tensile_surface_stress_averaged_over_directions_N_per_m": 3.0, "outer_atoms_move_out_from_slab_middle_A": {"Fe": -0.18}, "moment_within_spheres_of_topmost_atoms_μB": {"Fe": 3.04, "Co": 1.82}, "their_moment_within_spheres_in_the_crystal_μB": {"Fe": 2.79, "Co": 1.51}}, "structure": {"cell": {"a": 5.256, "b": 6.523, "c": 4.44}, "sites": [["Fe", "4c", 0.0196, 0.25, 0.1226], ["Co", "8d", 0.1785, 0.0523, 0.656], ["B", "4c", 0.3886, 0.25, 0.9203]], "relaxed_in": "r²SCAN", "starting_structure": "a calculated one from the Materials Project", "slab": {"atoms": 32, "thickness_A": 10.5, "surface_cell": {"a": 4.44, "b": 6.52, "gamma": 90.0}}}, "ground_state": {"method": "r²SCAN", "program": "dft", "energy_above_hull_meV_per_atom": 74, "magnetic_order": "ferromagnetic"}, "run_times": {"this_property": ["The learned potential PET-OMat, first guess at the structure, which DFT may not use (16 atoms): 10 s on 4 vCPUs (Intel Xeon).", "The learned potential PET-OMat, screening and relaxations of candidate slabs, 3 runs (at most 96 atoms): from 41 s (1 face) to 2.9 min (13 faces) on 16 vCPUs, summing to 4.2 min.", "r²SCAN relaxation in a fixed cell, 3 runs (spin-polarised, cell with vacuum): from 75 s (32 atoms, 54 k-points, 6 steps) to 2.5 min (48 atoms, 45 k-points, 5 steps) on 16 vCPUs, summing to 5.1 min.", "r²SCAN single point, 4 runs (spin-polarised): from 46 s (16 atoms, 1,521 k-points) to 2.2 min (48 atoms, 91 k-points, cell with vacuum) on 16 vCPUs (AMD EPYC), summing to 6.3 min.", "r²SCAN single point, 2 runs (16 atoms, spin-polarised): 4.3 min (1,456 k-points) and 6.0 min (1,430 k-points) on 4 vCPUs (Intel Xeon).", "Together these used 4.9 vCPU-hours.", "These runs were for 3 cuts of its faces together."]}}